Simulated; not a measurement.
{"formula": "Cu2MgSe2", "space_group": "R-3m", "property": "phonon spectrum", "method": {"name": "harmonic phonons by finite displacements in r²SCAN", "program": "The DFT code for the forces and phonopy 4.13 for the interpolation, with our own scripts for the force constants and sums", "known_error": "In our tests of r²SCAN on insulators without moments, the highest optical frequency at Γ, without any longitudinal shift, was typically 1.3% from the measured one (91 crystals) and the entropy at 298 K 1.2% (62), with nine in ten within about 6 and 4%, but one soft polar mode was 30% too low."}, "notes": ["The force constants are from frozen waves at 4 distinct wavevectors, on a superlattice that is at least 7 Å across.", "The LO–TO splitting is from Born charges and ε∞ found by perturbation theory with r²SCAN.", "The optical frequencies at Γ are without the shift of the longitudinal modes.", "On a superlattice under 10 Å across the displacements may be off by 5% or more, since it has few of the long waves on which they rest.", "The sums over the modes are given whether or not the crystal survives to each temperature, and leave out anharmonicity and thermal expansion.", "An instability between the calculated wavevectors could be missed, as could a weak one to a uniform strain.", "The Debye temperature is that of a Debye spectrum with the same mean frequency, and can lie far from the usual one, which rests on the sound waves.", "The dispersion's lines are in the reciprocal axes of the conventional cell, and run from Γ up to the wave that doubles the primitive cell. A point with * is interpolated, which is least sure for the lowest branches, and can make a real mode imaginary. At ζ = 0 the longitudinal modes have their shift for that direction. On a superlattice under 10 Å across, a low mode with * can be off by half or more, as one was in our test of HfVGe.", "Wavevectors q are in the reciprocal axes of the conventional cell.", "The remaining notes are on the crystal's structure and ground state.", "r²SCAN puts Cu's and Ag's filled d levels too high, so such a compound's gap is typically 0.6 to 1.1 eV too narrow, and can close."], "values": {"has_imaginary_modes": false, "highest_frequency_cm-1": 346, "optical_frequencies_at_gamma_cm-1": [56, 56, 90, 90, 123, 146, 146, 163, 191, 191, 209, 303], "highest_longitudinal_frequency_at_gamma_cm-1": 341, "frequencies_at_zone_boundary_cm-1": {"q = (0, 0, 3/2)": [29, 29, 55, 55, 102, 117, 119, 119, 119, 119, 173, 193, 193, 202, 346], "q = (1/2, 0, 1/2)": [41, 73, 81, 98, 100, 107, 108, 152, 162, 173, 190, 191, 197, 217, 273], "q = (0, 1/2, 1)": [43, 70, 76, 81, 90, 107, 126, 137, 154, 181, 186, 191, 197, 239, 276]}, "dispersion_cm-1": {"(ζ, 0, 0)": {"ζ = 0": [0, 0, 0, 56, 62, 90, 90, 123, 146, 146, 163, 191, 209, 244, 303], "ζ = 3/8*": [38, 60, 79, 93, 103, 104, 107, 150, 152, 163, 181, 190, 203, 230, 276], "ζ = 3/4*": [39, 58, 73, 74, 95, 107, 111, 136, 140, 159, 185, 191, 195, 226, 295], "ζ = 9/8*": [25, 43, 60, 62, 97, 99, 108, 117, 132, 144, 179, 192, 193, 218, 326], "ζ = 3/2": [43, 70, 76, 81, 90, 107, 126, 137, 154, 181, 186, 191, 197, 239, 276]}, "(ζ, ζ, 0)": {"ζ = 0": [0, 0, 0, 56, 62, 90, 90, 123, 146, 146, 163, 191, 209, 244, 303], "ζ = 1/6*": [38, 56, 68, 93, 99, 100, 109, 127, 151, 157, 176, 194, 205, 235, 280], "ζ = 1/4*": [52, 68, 76, 101, 101, 111, 123, 146, 149, 170, 182, 201, 202, 222, 269], "ζ = 1/3*": [57, 71, 77, 98, 98, 113, 140, 145, 161, 168, 186, 191, 212, 217, 266], "ζ = 1/2": [43, 70, 76, 81, 90, 107, 126, 137, 154, 181, 186, 191, 197, 239, 276]}, "(0, 0, ζ)": {"ζ = 0": [0, 0, 0, 56, 56, 90, 90, 123, 146, 146, 187, 191, 191, 209, 341], "ζ = 3/8*": [12, 12, 35, 56, 56, 92, 92, 122, 143, 143, 187, 191, 191, 207, 342], "ζ = 3/4*": [22, 22, 55, 55, 66, 99, 99, 120, 138, 138, 184, 192, 192, 203, 344], "ζ = 9/8*": [27, 27, 55, 55, 91, 108, 108, 118, 129, 129, 177, 193, 193, 202, 346], "ζ = 3/2": [29, 29, 55, 55, 102, 117, 119, 119, 119, 119, 173, 193, 193, 202, 346]}}, "density_of_states": {"bin_width_cm-1": 20, "percent_of_modes": [0, 3, 7, 12, 11, 12, 6, 12, 7, 14, 5, 6, 0, 4, 2, 1, 0, 0]}, "mean_frequency_cm-1": 141, "mean_frequency_by_element_cm-1": {"Cu": 103, "Mg": 212, "Se": 144}, "debye_temperature_of_the_mean_frequency_K": 271, "widest_gap_cm-1": 22, "branch_groups": [{"branches": 14, "range_cm-1": [0, 244], "kinetic_energy_percent": {"Se": 42, "Cu": 42, "Mg": 15}}, {"branches": 1, "range_cm-1": [266, 346], "kinetic_energy_percent": {"Mg": 86}}], "zero_point_energy_meV_per_atom": 26.3, "vibrational_free_energy_meV_per_atom": {"50 K": 25, "100 K": 20, "200 K": -3, "298 K": -38, "600 K": -187, "1000 K": -444}, "vibrational_entropy_J_per_K_mol_atoms": {"50 K": 5.3, "100 K": 14.8, "200 K": 29.0, "298 K": 38.3, "600 K": 55.3, "1000 K": 67.9}, "isochoric_heat_capacity_J_per_K_mol_atoms": {"50 K": 9.4, "100 K": 17.6, "200 K": 22.6, "298 K": 23.8, "600 K": 24.7, "1000 K": 24.8}, "isochoric_specific_heat_at_298_K_J_per_g_K": 0.385, "mean_on_site_force_constant_N_per_m": {"Cu": 50, "Mg": 70, "Se": 107}, "rms_displacement_along_one_axis_at_298_K_Å": {"Cu": 0.151, "Mg": 0.115, "Se": 0.096}, "rms_displacement_along_one_axis_at_0_K_Å": {"Cu": 0.057, "Mg": 0.062, "Se": 0.042}, "rms_displacement_by_axis_at_298_K_Å": {"Cu": {"c": 0.116, "perpendicular to c": 0.166}, "Mg": {"c": 0.094, "perpendicular to c": 0.125}, "Se": {"c": 0.089, "perpendicular to c": 0.099}}}, "structure": {"cell": {"a": 3.939, "c": 20.081}, "sites": [["Cu", "6c", 0, 0, 0.135], ["Mg", "3a", 0, 0, 0], ["Se", "6c", 0, 0, 0.2557]], "relaxed_in": "r²SCAN", "starting_structure": "a calculated one from the Alexandria database"}, "ground_state": {"method": "r²SCAN", "program": "dft", "energy_above_hull_meV_per_atom": 71, "magnetic_order": "none"}, "notes_on_the_results": {"notes": ["The zone's boundary is listed only where a wave doubles the cell. The softest mode there has 85% of its kinetic energy on Cu and 15% on Se, and moves the atoms mostly perpendicular to c. Cu moves furthest."]}, "run_times": {"this_property": ["r²SCAN single point, 7 runs (5 atoms, 648 k-points): 22 to 91 s each on 4 vCPUs (Intel Xeon), summing to 8.1 min.", "r²SCAN single point, 15 runs (10 atoms, 324 k-points): 29 to 59 s each on 16 vCPUs (Intel Xeon), summing to 10 min.", "r²SCAN DFPT permittivity and Born charges with their ground state (5 atoms, 500 k-points, further k-points of its own for the field's response): 63 s on 16 vCPUs (Intel Xeon).", "phonopy, phonon spectrum and thermal properties from given force constants (5 atoms): 2 s on 4 vCPUs (AMD EPYC).", "phonopy, phonon density of states from given force constants (5 atoms): 2 s on 4 vCPUs (AMD EPYC).", "phonopy, phonon dispersion from given force constants (5 atoms): 2 s on 4 vCPUs (AMD EPYC).", "Together these used 3.5 vCPU-hours."]}}